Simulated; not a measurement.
{"formula": "SrPd2Ga3", "space_group": "P6/mmm", "property": "plasma frequency and Fermi velocity", "method": {"name": "r²SCAN", "program": "The DFT code and BoltzTraP2 26.3.1", "known_error": "In our tests on 28 metals, its plasma frequencies missed the measured ones by 13% in the median and were mostly too high, most of all in the magnets Fe and FeSn, at 1.7 and 2.6 times the measured."}, "notes": ["BoltzTraP2 interpolated the bands from 396 irreducible k-points. The sums over the Fermi surface are at 300 K, without spin–orbit coupling. The plasma frequency is Drude's, unscreened. All electrons are taken to have one mean free path λ, which isn't calculated. Correlations that make electrons heavier are left out."], "values": {"plasma_frequency_eV": 5.69, "rms_fermi_velocity_1e5_m_per_s": 6.89, "resistivity_times_mean_free_path_1e-16_ohm_m2": 11.5, "lowest_plasma_frequency_eV": 5.44, "highest_plasma_frequency_eV": 5.81, "resistivity_times_mean_free_path_along_best_axis_1e-16_ohm_m2": 11.0, "resistivity_times_mean_free_path_along_worst_axis_1e-16_ohm_m2": 12.5}, "structure": {"cell": {"a": 5.52, "c": 4.229}, "sites": [["Sr", "1a", 0, 0, 0], ["Pd", "2c", "1/3", "2/3", 0], ["Ga", "3g", 0.5, 0, 0.5]], "relaxed_in": "r²SCAN", "starting_structure": "a calculated one from the Alexandria database"}, "ground_state": {"method": "r²SCAN", "program": "dft", "energy_above_hull_meV_per_atom": 61, "magnetic_order": "none"}, "notes_on_the_results": {"notes": ["The plasma frequency is 5.81 eV in the ab plane and 5.44 along c, with a root mean square of 5.69. On their own k-mesh, these sums have 0.49 states per eV and atom at the Fermi level.", "The resistivity times λ is 11.0 × 10⁻¹⁶ Ω m² in the ab plane and 12.5 along c, with a harmonic mean of 11.5.", "The remaining notes are on the crystal's structure and ground state.", "Another structure of this formula, one from Alexandria in space group Cmcm, lies 33 meV per atom below the crystal."]}, "run_times": {"this_property": ["r²SCAN single point with band energies, 4 runs (6 atoms, 441 k-points): from 13 s (bands at 72 k-points) to 21 s (bands at 320 k-points) on 4 vCPUs (Intel Xeon), summing to 68 s.", "r²SCAN single point with band energies (6 atoms, 441 k-points, bands at 396 k-points): 12 s on 16 vCPUs (Intel Xeon).", "BoltzTraP2, band interpolation and Boltzmann transport, 3 runs (6 atoms, 4 bands): from 16 s (171 irreducible k-points) to 17 s (72 irreducible k-points) on 4 vCPUs (AMD EPYC), summing to 49 s.", "Together these used 11 vCPU-minutes."]}}